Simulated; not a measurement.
{"formula": "NaMoO(P2O7)", "space_group": "P2_12_12_1", "property": "electric field gradients and quadrupole couplings", "method": {"name": "r²SCAN+U (U = 2.7 eV on Mo)", "program": "dft", "known_error": "In our tests on 74 crystals, none a known magnet or with a U, 83 quadrupole couplings lay typically 10% from the measured ones, but small ones can be far off, and in four salts with nearly degenerate d orbitals Fe's Mössbauer splittings were mostly 1.6 to 3 times too large."}, "notes": ["The gradients are for atoms at rest. Vzz is the tensor's principal value of largest size. A coupling is the size of eQVzz/h, for the isotope's tabulated quadrupole moment Q (Stone, IAEA, INDC(NDS)-0833, 2021). A site's number counts its element's sites in the structure's order.", "The gradients are those of the magnetic state, whose order, uneven filling of the orbitals or slight distortion can give a site a gradient or an asymmetry that the structure's symmetry forbids. Where it makes a site's atoms differ, the largest is given. An NQR line leaves out the hyperfine field of that order, which would split it.", "The remaining notes are on the crystal's structure and ground state.", "The gap in r²SCAN+U may be too narrow, but a U on Mo or W can also open a gap in a crystal that is really a metal.", "r²SCAN+U can choose the wrong magnetic order, or give one to a crystal that really has none.", "A U can give moments to a compound with one d electron that really has none, as it does the metal SrVO₃, and VO₂, whose ions really pair."], "caution": "Some of these results are doubtful; see the notes after them.", "structure": {"cell": {"a": 5.195, "b": 10.506, "c": 11.381}, "sites": [["Na", "4a", 0.2111, 0.1852, 0.3795], ["Mo", "4a", 0.2726, 0.4148, 0.1419], ["P", "4a", 0.2599, 0.1366, 0.681], ["P", "4a", 0.2956, 0.0904, 0.0412], ["O", "4a", -0.0976, 0.5469, 0.5493], ["O", "4a", 0.0137, 0.6659, 0.7742], ["O", "4a", -0.0612, 0.9574, 0.5034], ["O", "4a", 0.0435, 0.8407, 0.2786], ["O", "4a", 0.1756, 0.7969, 0.07], ["O", "4a", 0.2134, 0.7709, 0.5694], ["O", "4a", 0.2646, 0.9828, 0.6618], ["O", "4a", 0.2454, 0.5581, 0.2044]], "relaxed_in": "r²SCAN+U (U = 2.7 eV on Mo)", "starting_structure": "a calculated one from the Materials Project"}, "values": {"sites": {"Na": {"Vzz_1e21_V_per_m2": 0.81, "asymmetry": 0.82, "Vzz_axis": "at 77° to its shortest bond (to O)", "isotope": "23Na", "quadrupole_coupling_size_MHz": 2.03, "highest_NQR_line_MHz": 1.12}, "Mo": {"Vzz_1e21_V_per_m2": -0.78, "asymmetry": 0.88, "isotope": "95Mo", "quadrupole_coupling_size_MHz": 0.415, "highest_NQR_line_MHz": 0.112}, "P1": {"Vzz_1e21_V_per_m2": 5.95, "asymmetry": 0.8}, "P2": {"Vzz_1e21_V_per_m2": 4.1, "asymmetry": 0.51}, "O1": {"Vzz_1e21_V_per_m2": 10.8, "asymmetry": 0.29, "isotope": "17O", "quadrupole_coupling_size_MHz": 6.69, "highest_NQR_line_MHz": 1.97}, "O2": {"Vzz_1e21_V_per_m2": 9.84, "asymmetry": 0.4, "isotope": "17O", "quadrupole_coupling_size_MHz": 6.09, "highest_NQR_line_MHz": 1.77}, "O3": {"Vzz_1e21_V_per_m2": 9.67, "asymmetry": 0.35, "isotope": "17O", "quadrupole_coupling_size_MHz": 5.98, "highest_NQR_line_MHz": 1.75}, "O4": {"Vzz_1e21_V_per_m2": 10.7, "asymmetry": 0.22, "isotope": "17O", "quadrupole_coupling_size_MHz": 6.62, "highest_NQR_line_MHz": 1.97}, "O5": {"Vzz_1e21_V_per_m2": 7.74, "asymmetry": 0.14, "isotope": "17O", "quadrupole_coupling_size_MHz": 4.79, "highest_NQR_line_MHz": 1.43}, "O6": {"Vzz_1e21_V_per_m2": 9.74, "asymmetry": 0.07, "isotope": "17O", "quadrupole_coupling_size_MHz": 6.03, "highest_NQR_line_MHz": 1.81}, "O7": {"Vzz_1e21_V_per_m2": 12.8, "asymmetry": 0.58, "isotope": "17O", "quadrupole_coupling_size_MHz": 7.9, "highest_NQR_line_MHz": 2.24}, "O8": {"Vzz_1e21_V_per_m2": -5.34, "asymmetry": 0.14, "isotope": "17O", "quadrupole_coupling_size_MHz": 3.3, "highest_NQR_line_MHz": 0.987}}}, "ground_state": {"method": "r²SCAN+U", "program": "dft", "energy_above_hull_meV_per_atom": 4, "magnetic_order": "antiferromagnetic"}, "notes_on_the_results": {"notes": ["Where the asymmetry is near 1, Vzz's sign and axis say little.", "The remaining notes are on the crystal's structure and ground state.", "The crystal's relaxation moved far from the starting structure.", "The electrons with a U may settle in several states, and this is the lowest that a search found in this cell."]}, "run_times": {"this_property": ["r²SCAN+U single point with electric field gradients (96 atoms, 36 k-points, spin-polarised): 6.8 min on 16 vCPUs (AMD EPYC)."]}}